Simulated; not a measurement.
{"series": "on hydroxylated α-Al₂O₃(0001), with 15.3 bridging OH per nm²: a precursor of Al binds at O–H and loses Me as CH₄", "what_changes": "the rest of the precursor", "about": "These values are gathered from the members' own records, and the series may have further members that aren't given here. A pair of members is compared in the methods that have both. The methods disagree on it if two put it in opposite orders, each by more than any stated margin, and it's otherwise too close to tell if one is within that margin. Signs are counted likewise. A percentage is null where the mean size is within the margin. Agreement between methods doesn't show that they're right.", "quantities": [{"quantity": "the barrier from the lowest earlier minimum on the surface to the saddle, in eV", "methods_and_checks": ["Plane-wave PAW DFT on slabs in the DFT code, with no zero-point terms. A learned potential proposed the structures, r²SCAN+rVV10 converged them, and any other method is a single point on those. This sort of step missed our check against measurements. Against 4 measured apparent activation energies, of silanes with silica's OH and of water with Al–CH₃, with zero-point terms added, r²SCAN+rVV10 was off by 0.27 eV on average (31% of their mean size), and too low in 2. On the same structures the error was 0.26 eV (30%) in HSE06-D3(BJ), 0.28 eV (33%) in rev-vdW-DF2, 0.48 eV (56%) in RPBE. Of 5 differences over 0.3 eV between those cases, r²SCAN+rVV10 had the right sign in 3, and was off by 0.45 eV (55%) on average. One reference was measured in supercritical CO₂, and one is our slope through two measured rates. No barrier of a metal precursor, or on a nitride, was checked. As a rough test of energies, one molecule's ligand exchanges in r²SCAN+rVV10 released this share of a whole cycle's measured heat, which includes the film's condensation: 72% for Al₂O₃. RPBE has no dispersion term, so can put a state that dispersion binds, as it does a large adsorbed molecule, far too high. The methods' agreement is therefore also counted without it."], "members": [{"member": "AlMe₂(OiPr) monomer", "r²SCAN+rVV10": 0.76, "HSE06-D3(BJ)": 0.83, "rev-vdW-DF2": 0.73, "RPBE": 0.84, "ωB97M-V": 0.92}, {"member": "AlMe₂Cl monomer", "r²SCAN+rVV10": 0.63, "HSE06-D3(BJ)": 0.67, "rev-vdW-DF2": 0.59, "RPBE": 0.71, "ωB97M-V": 0.78}, {"member": "AlMe₃ monomer", "r²SCAN+rVV10": 0.84, "HSE06-D3(BJ)": 0.86, "rev-vdW-DF2": 0.83, "RPBE": 1.06, "ωB97M-V": 0.96}], "agreement": {"margin": 0.03, "all methods but RPBE": {"on_each_member's_sign": {"agree": 3, "disagree": 0}, "on_each_pair's_order": {"agree": 2, "disagree": 0, "too_close_to_tell": 1}}, "all methods": {"on_each_member's_sign": {"agree": 3, "disagree": 0}, "on_each_pair's_order": {"agree": 2, "disagree": 0, "too_close_to_tell": 1}}, "HSE06-D3(BJ) against r²SCAN+rVV10": {"on_each_member's_sign": {"agree": 3, "disagree": 0}, "on_each_pair's_order": {"agree": 2, "disagree": 0, "too_close_to_tell": 1}, "mean_difference": 0.0433, "mean_absolute_difference_as_percent_of_the_mean_size": 5.8, "mean_absolute_difference_in_changes_between_members_as_percent_of_their_mean_size": 23.8}, "rev-vdW-DF2 against r²SCAN+rVV10": {"on_each_member's_sign": {"agree": 3, "disagree": 0}, "on_each_pair's_order": {"agree": 3, "disagree": 0}, "mean_difference": -0.0267, "mean_absolute_difference_as_percent_of_the_mean_size": 3.6, "mean_absolute_difference_in_changes_between_members_as_percent_of_their_mean_size": 14.3}, "ωB97M-V against r²SCAN+rVV10": {"on_each_member's_sign": {"agree": 3, "disagree": 0}, "on_each_pair's_order": {"agree": 3, "disagree": 0}, "mean_difference": 0.143, "mean_absolute_difference_as_percent_of_the_mean_size": 19.3, "mean_absolute_difference_in_changes_between_members_as_percent_of_their_mean_size": 19.0}, "RPBE against r²SCAN+rVV10": {"on_each_member's_sign": {"agree": 3, "disagree": 0}, "on_each_pair's_order": {"agree": 3, "disagree": 0}, "mean_difference": 0.127, "mean_absolute_difference_as_percent_of_the_mean_size": 17.0, "mean_absolute_difference_in_changes_between_members_as_percent_of_their_mean_size": 66.7}}}, {"quantity": "the largest rise on the whole way from the reactants to the products, any desorption included, in eV", "methods_and_checks": ["Plane-wave PAW DFT on slabs in the DFT code, with no zero-point terms. A learned potential proposed the structures, r²SCAN+rVV10 converged them, and any other method is a single point on those. This sort of step missed our check against measurements. Against 4 measured apparent activation energies, of silanes with silica's OH and of water with Al–CH₃, with zero-point terms added, r²SCAN+rVV10 was off by 0.27 eV on average (31% of their mean size), and too low in 2. On the same structures the error was 0.26 eV (30%) in HSE06-D3(BJ), 0.28 eV (33%) in rev-vdW-DF2, 0.48 eV (56%) in RPBE. Of 5 differences over 0.3 eV between those cases, r²SCAN+rVV10 had the right sign in 3, and was off by 0.45 eV (55%) on average. One reference was measured in supercritical CO₂, and one is our slope through two measured rates. No barrier of a metal precursor, or on a nitride, was checked. As a rough test of energies, one molecule's ligand exchanges in r²SCAN+rVV10 released this share of a whole cycle's measured heat, which includes the film's condensation: 72% for Al₂O₃. RPBE has no dispersion term, so can put a state that dispersion binds, as it does a large adsorbed molecule, far too high. The methods' agreement is therefore also counted without it."], "members": [{"member": "AlMe₂(OiPr) monomer", "r²SCAN+rVV10": 0.76, "HSE06-D3(BJ)": 0.83, "rev-vdW-DF2": 0.73, "RPBE": 0.84, "ωB97M-V": 0.92}, {"member": "AlMe₂Cl monomer", "r²SCAN+rVV10": 0.63, "HSE06-D3(BJ)": 0.67, "rev-vdW-DF2": 0.59, "RPBE": 0.71, "ωB97M-V": 0.78}, {"member": "AlMe₃ monomer", "r²SCAN+rVV10": 0.84, "HSE06-D3(BJ)": 0.86, "rev-vdW-DF2": 0.83, "RPBE": 1.06, "ωB97M-V": 0.96}], "agreement": {"margin": 0.03, "all methods but RPBE": {"on_each_member's_sign": {"agree": 3, "disagree": 0}, "on_each_pair's_order": {"agree": 2, "disagree": 0, "too_close_to_tell": 1}}, "all methods": {"on_each_member's_sign": {"agree": 3, "disagree": 0}, "on_each_pair's_order": {"agree": 2, "disagree": 0, "too_close_to_tell": 1}}, "HSE06-D3(BJ) against r²SCAN+rVV10": {"on_each_member's_sign": {"agree": 3, "disagree": 0}, "on_each_pair's_order": {"agree": 2, "disagree": 0, "too_close_to_tell": 1}, "mean_difference": 0.0433, "mean_absolute_difference_as_percent_of_the_mean_size": 5.8, "mean_absolute_difference_in_changes_between_members_as_percent_of_their_mean_size": 23.8}, "rev-vdW-DF2 against r²SCAN+rVV10": {"on_each_member's_sign": {"agree": 3, "disagree": 0}, "on_each_pair's_order": {"agree": 3, "disagree": 0}, "mean_difference": -0.0267, "mean_absolute_difference_as_percent_of_the_mean_size": 3.6, "mean_absolute_difference_in_changes_between_members_as_percent_of_their_mean_size": 14.3}, "ωB97M-V against r²SCAN+rVV10": {"on_each_member's_sign": {"agree": 3, "disagree": 0}, "on_each_pair's_order": {"agree": 3, "disagree": 0}, "mean_difference": 0.143, "mean_absolute_difference_as_percent_of_the_mean_size": 19.3, "mean_absolute_difference_in_changes_between_members_as_percent_of_their_mean_size": 19.0}, "RPBE against r²SCAN+rVV10": {"on_each_member's_sign": {"agree": 3, "disagree": 0}, "on_each_pair's_order": {"agree": 3, "disagree": 0}, "mean_difference": 0.127, "mean_absolute_difference_as_percent_of_the_mean_size": 17.0, "mean_absolute_difference_in_changes_between_members_as_percent_of_their_mean_size": 66.7}}}, {"quantity": "the saddle's energy from the gas, in eV", "methods_and_checks": ["Plane-wave PAW DFT on slabs in the DFT code, with no zero-point terms. A learned potential proposed the structures, r²SCAN+rVV10 converged them, and any other method is a single point on those. This sort of step missed our check against measurements. Against 4 measured apparent activation energies, of silanes with silica's OH and of water with Al–CH₃, with zero-point terms added, r²SCAN+rVV10 was off by 0.27 eV on average (31% of their mean size), and too low in 2. On the same structures the error was 0.26 eV (30%) in HSE06-D3(BJ), 0.28 eV (33%) in rev-vdW-DF2, 0.48 eV (56%) in RPBE. Of 5 differences over 0.3 eV between those cases, r²SCAN+rVV10 had the right sign in 3, and was off by 0.45 eV (55%) on average. One reference was measured in supercritical CO₂, and one is our slope through two measured rates. No barrier of a metal precursor, or on a nitride, was checked. As a rough test of energies, one molecule's ligand exchanges in r²SCAN+rVV10 released this share of a whole cycle's measured heat, which includes the film's condensation: 72% for Al₂O₃. RPBE has no dispersion term, so can put a state that dispersion binds, as it does a large adsorbed molecule, far too high. The methods' agreement is therefore also counted without it."], "members": [{"member": "AlMe₂(OiPr) monomer", "r²SCAN+rVV10": -1.47, "HSE06-D3(BJ)": -1.5, "rev-vdW-DF2": -1.26, "RPBE": 0.23, "ωB97M-V": -1.32}, {"member": "AlMe₂Cl monomer", "r²SCAN+rVV10": -1.39, "HSE06-D3(BJ)": -1.45, "rev-vdW-DF2": -1.2, "RPBE": 0.05, "ωB97M-V": -1.23}, {"member": "AlMe₃ monomer", "r²SCAN+rVV10": -0.88, "HSE06-D3(BJ)": -0.92, "rev-vdW-DF2": -0.66, "RPBE": 0.67, "ωB97M-V": -0.75}], "agreement": {"margin": 0.03, "all methods but RPBE": {"on_each_member's_sign": {"agree": 3, "disagree": 0}, "on_each_pair's_order": {"agree": 3, "disagree": 0}}, "all methods": {"on_each_member's_sign": {"agree": 0, "disagree": 3}, "on_each_pair's_order": {"agree": 2, "disagree": 1}}, "HSE06-D3(BJ) against r²SCAN+rVV10": {"on_each_member's_sign": {"agree": 3, "disagree": 0}, "on_each_pair's_order": {"agree": 3, "disagree": 0}, "mean_difference": -0.0433, "mean_absolute_difference_as_percent_of_the_mean_size": 3.5, "mean_absolute_difference_in_changes_between_members_as_percent_of_their_mean_size": 5.1}, "rev-vdW-DF2 against r²SCAN+rVV10": {"on_each_member's_sign": {"agree": 3, "disagree": 0}, "on_each_pair's_order": {"agree": 3, "disagree": 0}, "mean_difference": 0.207, "mean_absolute_difference_as_percent_of_the_mean_size": 16.6, "mean_absolute_difference_in_changes_between_members_as_percent_of_their_mean_size": 5.1}, "ωB97M-V against r²SCAN+rVV10": {"on_each_member's_sign": {"agree": 3, "disagree": 0}, "on_each_pair's_order": {"agree": 3, "disagree": 0}, "mean_difference": 0.147, "mean_absolute_difference_as_percent_of_the_mean_size": 11.8, "mean_absolute_difference_in_changes_between_members_as_percent_of_their_mean_size": 5.1}, "RPBE against r²SCAN+rVV10": {"on_each_member's_sign": {"agree": 0, "disagree": 3}, "on_each_pair's_order": {"agree": 2, "disagree": 1}, "mean_difference": 1.56, "mean_absolute_difference_as_percent_of_the_mean_size": 125.4, "mean_absolute_difference_in_changes_between_members_as_percent_of_their_mean_size": 44.1}}}, {"quantity": "the adsorption energy, in eV", "methods_and_checks": ["Plane-wave PAW DFT on slabs in the DFT code, with no zero-point terms. A learned potential proposed the structures, r²SCAN+rVV10 converged them, and any other method is a single point on those. This sort of step missed our check against measurements. Against 4 measured apparent activation energies, of silanes with silica's OH and of water with Al–CH₃, with zero-point terms added, r²SCAN+rVV10 was off by 0.27 eV on average (31% of their mean size), and too low in 2. On the same structures the error was 0.26 eV (30%) in HSE06-D3(BJ), 0.28 eV (33%) in rev-vdW-DF2, 0.48 eV (56%) in RPBE. Of 5 differences over 0.3 eV between those cases, r²SCAN+rVV10 had the right sign in 3, and was off by 0.45 eV (55%) on average. One reference was measured in supercritical CO₂, and one is our slope through two measured rates. No barrier of a metal precursor, or on a nitride, was checked. As a rough test of energies, one molecule's ligand exchanges in r²SCAN+rVV10 released this share of a whole cycle's measured heat, which includes the film's condensation: 72% for Al₂O₃. RPBE has no dispersion term, so can put a state that dispersion binds, as it does a large adsorbed molecule, far too high. The methods' agreement is therefore also counted without it."], "members": [{"member": "AlMe₂(OiPr) monomer", "r²SCAN+rVV10": -2.24, "HSE06-D3(BJ)": -2.33, "rev-vdW-DF2": -1.99, "RPBE": -0.61, "ωB97M-V": -2.24}, {"member": "AlMe₂Cl monomer", "r²SCAN+rVV10": -2.02, "HSE06-D3(BJ)": -2.13, "rev-vdW-DF2": -1.79, "RPBE": -0.66, "ωB97M-V": -2.0}, {"member": "AlMe₃ monomer", "r²SCAN+rVV10": -1.72, "HSE06-D3(BJ)": -1.78, "rev-vdW-DF2": -1.49, "RPBE": -0.39, "ωB97M-V": -1.71}], "agreement": {"margin": 0.03, "all methods but RPBE": {"on_each_member's_sign": {"agree": 3, "disagree": 0}, "on_each_pair's_order": {"agree": 3, "disagree": 0}}, "all methods": {"on_each_member's_sign": {"agree": 3, "disagree": 0}, "on_each_pair's_order": {"agree": 2, "disagree": 1}}, "HSE06-D3(BJ) against r²SCAN+rVV10": {"on_each_member's_sign": {"agree": 3, "disagree": 0}, "on_each_pair's_order": {"agree": 3, "disagree": 0}, "mean_difference": -0.0867, "mean_absolute_difference_as_percent_of_the_mean_size": 4.3, "mean_absolute_difference_in_changes_between_members_as_percent_of_their_mean_size": 9.6}, "rev-vdW-DF2 against r²SCAN+rVV10": {"on_each_member's_sign": {"agree": 3, "disagree": 0}, "on_each_pair's_order": {"agree": 3, "disagree": 0}, "mean_difference": 0.237, "mean_absolute_difference_as_percent_of_the_mean_size": 11.9, "mean_absolute_difference_in_changes_between_members_as_percent_of_their_mean_size": 3.8}, "ωB97M-V against r²SCAN+rVV10": {"on_each_member's_sign": {"agree": 3, "disagree": 0}, "on_each_pair's_order": {"agree": 3, "disagree": 0}, "mean_difference": 0.01, "mean_absolute_difference_as_percent_of_the_mean_size": 0.5, "mean_absolute_difference_in_changes_between_members_as_percent_of_their_mean_size": 3.8}, "RPBE against r²SCAN+rVV10": {"on_each_member's_sign": {"agree": 3, "disagree": 0}, "on_each_pair's_order": {"agree": 2, "disagree": 1}, "mean_difference": 1.44, "mean_absolute_difference_as_percent_of_the_mean_size": 72.2, "mean_absolute_difference_in_changes_between_members_as_percent_of_their_mean_size": 57.7}}}, {"quantity": "the reaction energy, in eV", "methods_and_checks": ["Plane-wave PAW DFT on slabs in the DFT code, with no zero-point terms. A learned potential proposed the structures, r²SCAN+rVV10 converged them, and any other method is a single point on those. This sort of step missed our check against measurements. Against 4 measured apparent activation energies, of silanes with silica's OH and of water with Al–CH₃, with zero-point terms added, r²SCAN+rVV10 was off by 0.27 eV on average (31% of their mean size), and too low in 2. On the same structures the error was 0.26 eV (30%) in HSE06-D3(BJ), 0.28 eV (33%) in rev-vdW-DF2, 0.48 eV (56%) in RPBE. Of 5 differences over 0.3 eV between those cases, r²SCAN+rVV10 had the right sign in 3, and was off by 0.45 eV (55%) on average. One reference was measured in supercritical CO₂, and one is our slope through two measured rates. No barrier of a metal precursor, or on a nitride, was checked. As a rough test of energies, one molecule's ligand exchanges in r²SCAN+rVV10 released this share of a whole cycle's measured heat, which includes the film's condensation: 72% for Al₂O₃. RPBE has no dispersion term, so can put a state that dispersion binds, as it does a large adsorbed molecule, far too high. The methods' agreement is therefore also counted without it."], "members": [{"member": "AlMe₂(OiPr) monomer", "r²SCAN+rVV10": -3.12, "HSE06-D3(BJ)": -3.17, "rev-vdW-DF2": -2.87, "RPBE": -1.79, "ωB97M-V": -3.11}, {"member": "AlMe₂Cl monomer", "r²SCAN+rVV10": -3.07, "HSE06-D3(BJ)": -3.14, "rev-vdW-DF2": -2.84, "RPBE": -2.02, "ωB97M-V": -3.06}, {"member": "AlMe₃ monomer", "r²SCAN+rVV10": -2.67, "HSE06-D3(BJ)": -2.74, "rev-vdW-DF2": -2.47, "RPBE": -1.72, "ωB97M-V": -2.63}], "agreement": {"margin": 0.03, "all methods but RPBE": {"on_each_member's_sign": {"agree": 3, "disagree": 0}, "on_each_pair's_order": {"agree": 2, "disagree": 0, "too_close_to_tell": 1}}, "all methods": {"on_each_member's_sign": {"agree": 3, "disagree": 0}, "on_each_pair's_order": {"agree": 2, "disagree": 1}}, "HSE06-D3(BJ) against r²SCAN+rVV10": {"on_each_member's_sign": {"agree": 3, "disagree": 0}, "on_each_pair's_order": {"agree": 2, "disagree": 0, "too_close_to_tell": 1}, "mean_difference": -0.0633, "mean_absolute_difference_as_percent_of_the_mean_size": 2.1, "mean_absolute_difference_in_changes_between_members_as_percent_of_their_mean_size": 4.4}, "rev-vdW-DF2 against r²SCAN+rVV10": {"on_each_member's_sign": {"agree": 3, "disagree": 0}, "on_each_pair's_order": {"agree": 2, "disagree": 0, "too_close_to_tell": 1}, "mean_difference": 0.227, "mean_absolute_difference_as_percent_of_the_mean_size": 7.7, "mean_absolute_difference_in_changes_between_members_as_percent_of_their_mean_size": 11.1}, "ωB97M-V against r²SCAN+rVV10": {"on_each_member's_sign": {"agree": 3, "disagree": 0}, "on_each_pair's_order": {"agree": 3, "disagree": 0}, "mean_difference": 0.02, "mean_absolute_difference_as_percent_of_the_mean_size": 0.7, "mean_absolute_difference_in_changes_between_members_as_percent_of_their_mean_size": 6.7}, "RPBE against r²SCAN+rVV10": {"on_each_member's_sign": {"agree": 3, "disagree": 0}, "on_each_pair's_order": {"agree": 2, "disagree": 1}, "mean_difference": 1.11, "mean_absolute_difference_as_percent_of_the_mean_size": 37.6, "mean_absolute_difference_in_changes_between_members_as_percent_of_their_mean_size": 84.4}}}]}